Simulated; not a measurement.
{"formula": "Ba2ZrO4", "space_group": "I4/mmm", "property": "point defect", "of": {"defect": "O vacancy", "site": ["O", "4e", 0, 0, 0.1572]}, "method": {"name": "DD-RSH-CAM supercell at one k-point, with the atoms held where r²SCAN left them after a search in PBEsol, and corrected for its size", "program": "VASP 6.6.1, with our DFT code for the band gap and the permittivities, and pydefect 0.10.1 for the correction", "known_error": "Seven anion vacancies' levels were 0.2 eV from measured ones on average."}, "notes": ["VASP then ran DD-RSH-CAM on three of the defect's structures and on the perfect cell, with the atoms held. Those are the states that were stable in r²SCAN or might become so, and the hybrid hasn't tested any other charge. The valence-band top is the perfect cell's highest level, moved by r²SCAN's step from its k-point to the true top, and the gap of 5.9 eV is DD-RSH-CAM's by our DFT code. DD-RSH-CAM's share of exact exchange falls from 100% at short range to 24% at long range, which is the inverse of the crystal's electronic permittivity, and is half way between at 0.3 Å. Where a band edge is made of d levels whose shell isn't full, DD-RSH-CAM's gap can be far too wide: by 1 to 3 eV in the monoxides from MnO to NiO (Liu et al., 2020, J. Phys.: Condens. Matter 32, 015502). In our tests it is 0.7 eV too wide in TiO₂, whose shell is empty, and in LiCoO₂, whose cobalt has no moment, it is 6.5 eV where HSE06 gives 4.2.", "The remaining notes are on the crystal's structure and ground state.", "The gap in r²SCAN is typically 20 to 30% too narrow, by our tests."], "caution": "Some of these results are doubtful; see the notes after them.", "values": {"host_band_gap_eV": 5.94, "stable_charges": [2, 1, 0], "further_charges_may_be_stable": true, "transition_levels": [{"charges": "+2/+1", "above_valence_band_eV": 3.75, "below_conduction_band_eV": 2.18}, {"charges": "+1/0", "above_valence_band_eV": 4.93, "below_conduction_band_eV": 1.01}]}, "structure": {"cell": {"a": 4.196, "c": 13.474}, "sites": [["Ba", "4e", 0, 0, 0.3527], ["Zr", "2a", 0, 0, 0], ["O", "4c", 0, 0.5, 0], ["O", "4e", 0, 0, 0.1572]], "relaxed_in": "r²SCAN", "starting_structure": "a calculated one from the Materials Project"}, "ground_state": {"method": "r²SCAN", "program": "our DFT code", "energy_above_hull_meV_per_atom": 0, "magnetic_order": "none"}, "notes_on_the_results": {"notes": ["Charges from +2 to 0 were calculated, in a supercell of 63 atoms whose images lie 11.2 Å apart. There, at one mean-value k-point, away from Γ, VASP relaxed six defect structures with PBEsol, and then, with r²SCAN, the best at each charge that the defect held. A relaxation stops, often at its first step in the second functional, once it is predicted to gain under 4 meV more in the first or 8 meV in the second, and that gain is counted. One that runs out of steps may have up to 50 meV left. The size correction (after Kumagai and Oba) uses a static permittivity of 20 to 44 by axis. Of two sites it is on the one that is lowest at a charge of +2, by 0.45 eV in PBEsol. Its other charges were started only there, and on another site its levels may differ.", "As the Fermi level rises through the gap, the defect's charge goes from +2 to +1, then 0. (+2/+1) lies 3.75 eV above the valence-band top and 2.18 eV below the conduction-band bottom. (+1/0) lies 4.93 eV above the valence-band top and 1.01 eV below the conduction-band bottom. No negative state was found to be stable in the gap.", "Counting from the valence-band top, the study from r²SCAN's energies, in HSE06's gap of 4.6 eV, has (+2/+1) at 2.94 eV; (+1/0) at 4.18 eV. That puts (+2/+1) 1.66 eV and (+1/0) 0.42 eV below HSE06's conduction-band bottom.", "At a charge of +2, its nearest Zr (at first 2.12 Å away) moves about 0.2 Å outwards. At a charge of +1, with one unpaired electron and 72% of the atoms' spin on five Ba and one Zr, its nearest Zr (at first 2.12 Å away) moves about 0.15 Å outwards. At a charge of 0, its nearest Zr (at first 2.12 Å away) moves about 0.1 Å outwards.", "No run was made at a negative charge, since the search stops where PBEsol shows no level of the defect's own for more electrons, so such a state isn't ruled out."]}, "run_times": {"this_property": ["Our DFT code, r²SCAN DFPT permittivity and Born charges with their ground state (7 atoms, 72 k-points, 72-point k-mesh for the density and further k-points of its own for the field's response): 15 s on 4 vCPUs (Intel Xeon 6975P-C).", "Our DFT code, RPA@r²SCAN dielectric matrix at one q-point with its ground state (7 atoms, 9 k-points, 1,065 empty bands, 150 eV screening cutoff): 7 s on 16 vCPUs (AMD EPYC).", "Our DFT code, DD-RSH-CAM single point (7 atoms, 75 k-points): 11 s on 16 vCPUs (AMD EPYC).", "Our DFT code, DD-RSH-CAM's screened stand-in single point with band energies (7 atoms, 75 k-points, bands at 3 k-points): 28 s on 16 vCPUs (AMD EPYC).", "Our DFT code, r²SCAN single point (7 atoms, 72 k-points): 6 s on 4 vCPUs (AMD EPYC).", "Our DFT code, HSE06 single point with band energies (7 atoms, 75 k-points, bands at 3 k-points): 19 s on 16 vCPUs (AMD EPYC).", "Our DFT code, r²SCAN single point with band energies (7 atoms, 147 k-points, bands at 4 k-points): 6 s on 4 vCPUs (AMD EPYC).", "Our DFT code, r²SCAN DFPT Γ-point phonons, permittivity and Born charges with their ground state (7 atoms, 72 k-points, 72-point k-mesh for the density and further k-points of its own for the field's response): 48 s on 4 vCPUs (Intel Xeon Platinum 8259CL).", "pydefect, finite-size charge corrections, 9 runs: 2 to 3 s each on 4 vCPUs, summing to 21 s.", "Its runs, timed or not, include those on the perfect crystal, and the semilocal search for the defect's structures."]}}